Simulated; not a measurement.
{"formula": "Ba2YbSbO6", "space_group": "Fm-3m", "property": "electronic permittivity and Born charges", "method": {"name": "HSE06 perturbation theory, with the ions held, on the structure from r²SCAN", "program": "dft", "known_error": "In our tests of HSE06 on 15 magnetic insulators, beside four in which it gave no value or didn't finish, the electronic permittivity was typically 6% from the measured one, and no crystal's mean error was much over 10%, except in two compounds of Eu, whose values were 20 and 51% too high."}, "notes": ["The values leave out spin–orbit coupling.", "The remaining notes are on the crystal's structure and ground state.", "r²SCAN binds trivalent Yb too weakly, by about 0.6 eV for each Yb atom beyond its usual error, and divalent YbCl₂ by 0.4, in our tests against measurement. It also puts Yb's filled 4f levels too high, which narrows the gap of a compound of divalent Yb or closes it.", "Beside the open 4f shell of trivalent Ce, Eu or Yb, the gap in r²SCAN usually opens at the 4f levels, and was 4 to 8 times too narrow in our tests on five oxides.", "With spin–orbit coupling a gap in r²SCAN is usually too narrow, so it needn't be nearer the real one than the gap without.", "r²SCAN can choose the wrong magnetic order, or give one to a crystal that really has none."], "caution": "Some of these results are doubtful; see the notes after them.", "structure": {"cell": {"a": 8.38}, "sites": [["Ba", "8c", 0.25, 0.25, 0.25], ["Yb", "4a", 0, 0, 0], ["Sb", "4b", 0.5, 0.5, 0.5], ["O", "24e", 0.2622, 0, 0]], "relaxed_in": "r²SCAN", "starting_structure": "a measured one from the Crystallography Open Database"}, "values": {"electronic_permittivity": null, "refractive_index": null, "principal_refractive_indices": null, "birefringence": null, "reflectance_below_the_gap": null, "electronic_polarisability_Å3_per_formula_unit": null, "electronic_permittivity_tensor": null, "born_charges_e": null}, "ground_state": {"method": "r²SCAN", "program": "dft", "energy_above_hull_meV_per_atom": 0, "magnetic_order": "ferromagnetic", "kind_of_order_is_decided_in_this_method": false}, "notes_on_the_results": {"notes": ["No permittivity is given. In HSE06 this magnet came out with no gap, or almost none. Its states weren't searched in that functional, so that needn't be the lowest.", "The remaining notes are on the crystal's structure and ground state.", "The magnetic order is undecided, since the lowest states are too close to rank with confidence."]}, "run_times": {"this_property": ["HSE06 single point (10 atoms, 4×4×4 k-mesh, spin-polarised): 3.1 min on 16 vCPUs (AMD EPYC)."]}}